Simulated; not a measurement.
{"formula": "FeIr7", "space_group": "Fm-3m", "property": "magnetic moments under pressure", "method": {"name": "r²SCAN, from cells of slightly less and more volume with the shape and atoms relaxed, at 0 K", "program": "dft", "known_error": "In our tests of r²SCAN on three strongly magnetic metals, the net moment's fall with pressure was within 12% of the measured one in two of them, but three times too small in YFe₂, and in 29 crystals whose d ln m/d ln V was 1 or more, another meta-GGA found no magnetic order in half, and typically differed by a factor of two in the rest."}, "notes": ["The values leave out spin–orbit coupling.", "The remaining notes are on the crystal's structure and ground state.", "r²SCAN can give a metal moments that are too large, or that the real one lacks, and can choose the wrong order."], "caution": "The crystal's structure or ground state is in some doubt; see the notes after the results.", "values": {"log_moment_slope_with_log_volume": 0.58, "hydrostatic_bulk_modulus_GPa": 344}, "structure": {"cell": {"a": 7.657}, "sites": [["Fe", "4a", 0, 0, 0], ["Ir", "4b", 0.5, 0.5, 0.5], ["Ir", "24d", 0, 0.25, 0.25]], "relaxed_in": "r²SCAN", "starting_structure": "a calculated one from the Alexandria database"}, "ground_state": {"method": "r²SCAN", "program": "dft", "energy_above_hull_meV_per_atom": 0, "magnetic_order": "antiferromagnetic"}, "notes_on_the_results": {"notes": ["With 2% less and more volume (steps of 0.02 in ln V), and the shape and atoms relaxed, in the same magnetic order, the pressure changes by +7.21 and −6.54 GPa, which is a bulk modulus of 344 GPa.", "The integral of the spin density's size, which is 0.51 μB per atom, changes by −1.22% when squeezed and by +1.12% when stretched, so d ln m/d ln V is 0.58.", "The remaining notes are on the crystal's structure and ground state.", "In its magnetic order, a distortion strains the crystal by up to 0.3%, which is averaged out in the structure that is given."]}, "run_times": {"this_property": ["r²SCAN relaxation in a fixed cell, 5 runs (16 atoms, 392 k-points, spin-polarised, 1 step): 21 to 25 s each on 16 vCPUs (AMD EPYC), summing to 1.9 min."]}}